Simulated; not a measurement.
{"title": "Selective deposition: binding and first reactions of phenol on bare W(110)", "notation": "A star marks what is bound to the surface.", "series": [{"series": "Selective deposition: phenol on each surface", "what_changes": "the surface"}, {"series": "Selective deposition: each inhibitor on bare W(110)", "what_changes": "the inhibitor"}], "method": {"slab": "The slab was cut from the bulk crystal, with 4 atomic layers. The lowest 2 are held at the bulk's places. For this record DFT relaxed all but the 32 held atoms of the slab's 64 (W₆₄), in a periodic cell of 10.95 by 10.95 Å at 109° (1.13 nm²) that is 27.5 Å high.", "dft": "Plane-wave PAW DFT, with a cutoff of 540 eV (around which the plane waves fade out), a 3×3 mesh of k-points centred on Γ, Gaussian smearing of 0.2 eV and a dipole correction. Each gas is one molecule in a box, at the same cutoff. Structures were converged on r²SCAN+rVV10's own forces, to 0.03 eV/Å unless a doubt says otherwise, by our optimiser, in which a learned potential only chooses the next point. Each energy is then a single point with a search for lower electronic states, magnetic ones included. The values in optB88-vdW, rev-vdW-DF2 and RPBE are such single points on r²SCAN+rVV10's structures, and not those methods' own minima or saddles. RPBE has no dispersion term, so can put a state that dispersion binds, as it does a large adsorbed molecule, far too high.", "search_for_poses": "Poses of the whole molecule were proposed by the learned potential PET-MAD-S 1.6.0 and another learned potential, from 240 starts and by brief heating. DFT relaxed 6 of the lowest. The bound state is the lowest that stayed whole, of those and of the reactions' own starts, and a lower one may exist.", "search_for_reactions": "The sorts of reaction were chosen by rule, from the molecule's groups and the face's sites. Each was searched with the potential PET-MAD (PET-MAD-S 1.6, learned from r²SCAN without spin), with D3(BJ) added, from many docked starts at a few sites of each kind and from the lowest poses, by climbing from half-made bonds and by driving them. DFT followed the likeliest paths of the likeliest sorts, going by their tops and by how firmly their products are held. A product is its own path's, and a lower one may lie at another site. A saddle has a negative curvature in DFT, and was followed down on both sides. No barrier was searched for between the gas, the bound state and a path's own start. A lower path, or another reaction altogether, may exist.", "warnings": "The optimiser's points go through the program's interface for dynamics, which can warn of a trajectory's energy whenever the search jumps to an unrelated structure. A real change of electronic state at a given structure shows against its single point, and is then listed as a doubt.", "states": "All of these are r²SCAN+rVV10's, unless a key names another method. An atom's number is its place in the cell, and a bonded neighbour is any atom within about 1.3 times the sum of the covalent radii, which at a saddle can be a mere contact. Energies count from the surface before the step, with any arriving gas far away. An imaginary wavenumber is from DFT's curvature along a direction that the optimiser's model gave, so its size is a lower limit. Where a molecule has no bound empty level, its LUMO is a state of its box. A d band's centre is taken from 10 eV below the Fermi level to 5 eV above. The dipole is the whole cell's, and is positive where its positive end is on top. Lists of vibrations hold the other atoms still, and so can give a smaller imaginary one. Positions are those of the molecule and the atoms that hold it, with the vacuum along +z."}, "known_errors": ["This method's transition states missed our check against measurements: r²SCAN+rVV10 put 18 of 19, mostly of small molecules on silicon and metals, lower against the gas than experiments do, and was off by 0.38 eV on average (76% of their mean size, or 3.7 decades in a rate at 250 °C), and rev-vdW-DF2 by 0.30 eV (59%). A second check judged r²SCAN+rVV10's mean errors by pass marks that we fixed beforehand. Its measurements are mostly of small molecules, and its desorptions mostly of weakly bound ones, near 200 K. The 55 free-energy barriers to desorption from metals were 22% off, mostly too high, which passes, but is no better than guessing one value for all (rev-vdW-DF2 was 30% off, mostly too low, and misses). Without Au and Ag r²SCAN+rVV10's error is 32%, which would miss. The 31 on bare oxides and graphite were 18% off, which passes (rev-vdW-DF2 was 29% off, and misses). The 20 prefactors of desorption were 1.5 decades off, mostly too high, which only just passes, but is no better than guessing one value for all. The 16 free-energy barriers to a first reaction on metals were 26% off, mostly too low, which misses (rev-vdW-DF2 was 26% off, mostly too low, and misses). The 14 free-energy barriers to a layer's decomposition on metals were 51% off, mostly too high, which misses, and is no better than guessing one value for all (rev-vdW-DF2 was 50% off, and misses). The worst was four times too high, in a perfect layer that left its fragments no free site, and 3 more layers gave no value. The 10 chances that a precursor reacts at a collision were 4.2 decades off, too high in 8, which misses, and is no better than guessing one value for all (rev-vdW-DF2 was 4.0 decades off, too high in 8, and misses). About half of those references are our estimates from the dose that saturates a face, whereas the calculation is for its best site. The 12 chances that H₂ or CH₄ reacts at a collision with a metal were 1.6 decades off, too high in 12, which passes (rev-vdW-DF2 was 1.0 decades off, too high in 10, and passes). The 43 full layers' densities were 27% off, which misses. On metals the outcome was right for 42 of 43 molecules that react on heating, and 18 of 27 that leave whole, which misses. Another 5 of its slowest cases hadn't ended. No rate was checked for a precursor of Mo, Ru or Hf, on a native oxide, or for any precursor on a layer.", "In r²SCAN+rVV10, 39 bound states moved by 0.02 eV on average (1% of the binding), and by 0.2 eV at most. The tops of 34 fastest reactions moved by 0.11 eV (11% of the barrier): four were lower by 0.1 to 0.5 eV, and three were higher, the worst by 0.8 and 1.2 eV. Once a slower reaction's top fell by 0.5 eV, which made it the fastest. Both searches share their potentials and their rules for sites, so they can miss the same path.", "Outside the rates, energies are electronic ones, extrapolated to no smearing, with no zero-point, thermal or entropy terms and no spin–orbit coupling. They hold for this slab and coverage, and the slab's size wasn't varied for this case.", "The face is one ideal slab, without steps, defects or impurities other than any that its description names, and it carries one such molecule in each cell.", "These are calculated steps on ideal slabs, and no forecast of whether or where a film grows, even where the methods agree. A rule that we built on such steps called 22 of 50 published cases of selective deposition rightly (44%), where always saying “no selectivity” gets 25."], "binding": {"value": {"quantity": "adsorption energy, which is negative where it binds. With its sign turned it's the barrier to desorption, if none lies in the way of adsorption", "eV": {"r²SCAN+rVV10": -3.15, "optB88-vdW": -2.39, "rev-vdW-DF2": -2.67, "RPBE": -0.88}, "agreement": "The slab's 3 methods with dispersion agree on the sign, and span 0.76 eV, or 24% of r²SCAN+rVV10's value. RPBE, without dispersion, has the same sign as r²SCAN+rVV10."}, "relaxed_poses_above_the_lowest_in_r²SCAN+rVV10_eV": "0.00, 0.00, 0.12, 0.36, 0.43, 0.43. These are the relaxations' own energies, before any search for a lower magnetic state.", "held_by": "9 bonds between its C and the face's W and 1 bond between its O and the face's W", "shortest_distances_Å": {"its C to the face's W": 2.18, "its O to the face's W": 2.35}, "its_most_stretched_bond": "C–C, by 6%", "states": {"the surface alone": {"bonded_neighbours_Å": {"W59": "10 W at 2.68 to 3.16", "W60": "10 W at 2.68 to 3.16"}, "bader_charges_e": {"W59": -0.06, "W60": -0.06}, "work_function_eV": 4.99, "d_band_centres_from_the_fermi_level_eV": {"W59": -0.2, "W60": -0.2}, "dipole_e_Å": 0.06}, "the free molecule": {"bonded_neighbours_Å": {"O65": "H72 0.96, C66 1.36", "C67": "H73 1.08, C68 1.39, C66 1.39", "C71": "H77 1.09, C70 1.39, C66 1.39"}, "bader_charges_e": {"O65": -1.15, "C67": 0.0, "C71": -0.02}, "homo_lumo_gap_eV": {"r²SCAN+rVV10": 4.66}}, "the bound molecule": {"bonded_neighbours_Å": {"W59": "C71 2.18, C70 2.57, C66 2.62, 10 W at 2.73 to 3.22", "W60": "C67 2.18, C66 2.46, C68 2.50, 10 W at 2.74 to 3.18", "O65": "H72 0.97, C66 1.42, W64 2.35", "C67": "H73 1.08, C66 1.43, C68 1.47, W60 2.18", "C71": "H77 1.09, C66 1.46, C70 1.46, W59 2.18"}, "bader_charges_e": {"W59": 0.33, "W60": 0.33, "O65": -1.16, "C67": -0.19, "C71": -0.22, "sum over the atoms from the gas": -1.19}, "work_function_eV": 3.97, "dipole_e_Å": 0.69}}, "vibrations": {"method": "r²SCAN+rVV10, harmonic, with imaginary wavenumbers written as negative", "moving_atoms": "C6H6O", "zero_point_energy_less_the_reactants_eV": -0.11, "wavenumbers_per_cm": [3657, 3163, 3151, 3119, 3107, 2870, 1426, 1372, 1351, 1335, 1280, 1253, 1142, 1115, 1101, 1058, 996, 949, 914, 877, 855, 761, 735, 686, 672, 606, 566, 525, 521, 485, 464, 400, 385, 284, 225, 206, 165, 147, 110]}, "positions_Å": "W55 4.57 10.31 12.74; W56 3.63 12.94 12.66; W59 7.33 10.29 12.75; W60 6.37 12.92 12.69; W64 9.13 12.89 12.71; O65 8.60 12.60 14.98; C66 7.34 11.98 14.75; C67 6.22 12.86 14.87; C68 4.92 12.22 14.61; C69 4.73 10.79 14.88; C70 5.91 9.97 14.87; C71 7.26 10.54 14.92; H72 9.25 11.94 15.24; H73 6.30 13.78 15.43; H74 4.06 12.86 14.90; H75 3.87 10.47 15.47; H76 5.82 8.96 15.25; H77 8.00 10.04 15.54"}, "reactions": [{"sort": "scission of its O–H bond", "equation": "phenol → OPh* + H*, by O–H scission", "reacting_bonds": {"where_the_path's_search_began": "over one W atom", "bonds_to_break": ["O65–H72"], "pairs_that_the_search_drew_together": ["H72–W49", "O65–W49"]}, "outcome": "One saddle was found on the path.", "values": [{"quantity": "barrier, from the bound molecule to the highest saddle", "eV": {"r²SCAN+rVV10": 0.33, "optB88-vdW": 0.33, "rev-vdW-DF2": 0.31, "RPBE": 0.3}, "agreement": "The slab's 3 methods with dispersion span 0.02 eV, or 6% of r²SCAN+rVV10's value."}, {"quantity": "energy of the highest saddle, from the reactants apart", "eV": {"r²SCAN+rVV10": -2.82, "optB88-vdW": -2.06, "rev-vdW-DF2": -2.36, "RPBE": -0.58}, "agreement": "The slab's 3 methods with dispersion agree on the sign, and span 0.76 eV, or 27% of r²SCAN+rVV10's value. RPBE, without dispersion, has the same sign as r²SCAN+rVV10."}, {"quantity": "reaction energy with all the products on the surface, from the reactants apart", "eV": {"r²SCAN+rVV10": -4.28, "optB88-vdW": -3.52, "rev-vdW-DF2": -3.74, "RPBE": -1.95}, "agreement": "The slab's 3 methods with dispersion agree on the sign, and span 0.76 eV, or 18% of r²SCAN+rVV10's value. RPBE, without dispersion, has the same sign as r²SCAN+rVV10."}], "notes": ["In the potential, 1 of the 46 paths that were found reached the product with no saddle."], "states": [{"state": "the path's start", "is": "a minimum", "energy_eV": -3.04, "lengths_Å": {"O65–H72": 0.98, "H72–W49": 2.55, "O65–W49": 2.31}, "bonded_neighbours_Å": {"W49": "O65 2.31, C66 2.59, 10 W at 2.71 to 3.18", "O65": "H72 0.98, C66 1.39, W49 2.31", "H72": "O65 0.98"}, "bader_charges_e": {"W49": 0.19, "O65": -1.17, "H72": 0.6, "sum over the atoms from the gas": -1.09}, "work_function_eV": 4.0, "dipole_e_Å": 0.67, "other_bonds_since_the_reactants": "W49–C66, W52–C70, W52–C71, W53–C66, W53–C67, W53–C68, W56–C68, W56–C69 and 1 more formed"}, {"state": "the saddle", "is": "a saddle", "energy_eV": -2.82, "lengths_Å": {"O65–H72": 1.22, "H72–W49": 2.05, "O65–W49": 2.25}, "imaginary_wavenumber_per_cm": 1280, "bonded_neighbours_Å": {"W49": "H72 2.05, O65 2.25, C66 2.55, 10 W at 2.71 to 3.18", "O65": "H72 1.22, C66 1.36, W49 2.25", "H72": "O65 1.22, W49 2.05"}, "bader_charges_e": {"W49": 0.25, "O65": -1.13, "H72": 0.2, "sum over the atoms from the gas": -1.3}, "work_function_eV": 4.23, "dipole_e_Å": 0.53, "other_bonds_since_the_reactants": "W49–C66, W52–C70, W52–C71, W53–C66, W53–C67, W53–C68, W56–C68, W56–C69 and 1 more formed"}, {"state": "the path's end", "is": "a minimum", "energy_eV": -4.28, "lengths_Å": {"O65–H72": 2.74, "H72–W49": 2.8, "O65–W49": 2.02}, "bonded_neighbours_Å": {"W49": "O65 2.02, C66 2.46, 10 W at 2.69 to 3.24", "O65": "C66 1.33, W49 2.02", "H72": "W50 1.88, W54 1.88"}, "bader_charges_e": {"W49": 0.48, "O65": -1.16, "H72": -0.46, "sum over the atoms from the gas": -1.88}, "work_function_eV": 4.3, "dipole_e_Å": 0.48, "other_bonds_since_the_reactants": "W49–C66, W50–H72, W52–C70, W52–C71, W53–C67, W53–C68, W54–H72, W56–C68 and 2 more formed"}], "vibrations_at_its_top": {"method": "r²SCAN+rVV10, harmonic, with imaginary wavenumbers written as negative", "moving_atoms": "C6H6O", "zero_point_energy_less_the_reactants_eV": -0.26, "wavenumbers_per_cm": [3163, 3152, 3148, 3110, 3006, 1415, 1393, 1368, 1328, 1314, 1298, 1240, 1197, 1120, 1086, 1005, 973, 942, 903, 892, 857, 761, 752, 713, 696, 609, 566, 532, 500, 483, 433, 408, 270, 263, 240, 164, 152, 103, -1284]}, "positions_Å": {"the saddle": "W49 3.62 5.18 12.69; W52 4.56 2.58 12.72; W53 6.42 5.18 12.68; W56 7.32 2.56 12.78; O65 3.83 5.39 14.93; C66 4.91 4.58 14.80; C67 6.22 5.15 14.89; C68 7.36 4.26 14.73; C69 7.20 2.81 14.92; C70 5.84 2.29 14.85; C71 4.67 3.15 14.89; H72 3.97 6.42 14.29; H73 6.34 6.11 15.38; H74 8.32 4.66 15.06; H75 7.92 2.28 15.53; H76 5.70 1.28 15.24; H77 3.80 2.83 15.44", "the path's end": "W49 3.59 5.15 12.80; W50 2.75 7.78 12.67; W52 4.55 2.57 12.70; W53 6.40 5.16 12.71; W54 5.48 7.74 12.66; W56 7.33 2.56 12.77; O65 3.67 5.08 14.81; C66 4.76 4.31 14.79; C67 6.06 4.95 14.89; C68 7.23 4.11 14.83; C69 7.13 2.66 14.92; C70 5.80 2.06 14.80; C71 4.61 2.88 14.90; H72 4.12 7.65 13.95; H73 6.10 5.91 15.41; H74 8.17 4.54 15.18; H75 7.89 2.12 15.49; H76 5.72 1.03 15.13; H77 3.73 2.50 15.40"}}, {"sort": "scission of one of its C–H bonds", "equation": "phenol → C₆H₅O* + H*, by C–H scission", "reacting_bonds": {"where_the_path's_search_began": "at a C bonded to two C and one H, with the molecule's H brought to a W atom bonded to ten W, and its C to a W atom bonded to ten W", "bonds_to_break": ["C68–H74"], "pairs_that_the_search_drew_together": ["H74–W56", "C68–W55"]}, "outcome": "One saddle was found on the path.", "values": [{"quantity": "barrier, from the bound molecule to the highest saddle", "eV": {"r²SCAN+rVV10": 0.94, "optB88-vdW": 0.91, "rev-vdW-DF2": 0.87, "RPBE": 0.92}, "agreement": "The slab's 3 methods with dispersion span 0.07 eV, or 7% of r²SCAN+rVV10's value."}, {"quantity": "energy of the highest saddle, from the reactants apart", "eV": {"r²SCAN+rVV10": -2.21, "optB88-vdW": -1.48, "rev-vdW-DF2": -1.8, "RPBE": 0.04}, "agreement": "The slab's 3 methods with dispersion agree on the sign, and span 0.73 eV, or 33% of r²SCAN+rVV10's value. RPBE, without dispersion, has the opposite sign to r²SCAN+rVV10."}, {"quantity": "reaction energy with all the products on the surface, from the reactants apart", "eV": {"r²SCAN+rVV10": -3.26, "optB88-vdW": -2.43, "rev-vdW-DF2": -2.73, "RPBE": -0.9}, "agreement": "The slab's 3 methods with dispersion agree on the sign, and span 0.83 eV, or 25% of r²SCAN+rVV10's value. RPBE, without dispersion, has the same sign as r²SCAN+rVV10."}], "states": [{"state": "the saddle", "is": "a saddle", "energy_eV": -2.21, "lengths_Å": {"C68–H74": 1.66, "H74–W56": 1.82, "C68–W55": 2.57}, "imaginary_wavenumber_per_cm": 1153, "bonded_neighbours_Å": {"W55": "C69 2.20, C68 2.57, C70 2.60, 10 W at 2.74 to 3.17", "W56": "H74 1.82, C68 2.17, 10 W at 2.64 to 3.22", "C68": "C69 1.48, C67 1.48, W56 2.17, W60 2.40, W55 2.57", "H74": "W56 1.82"}, "bader_charges_e": {"W55": 0.32, "W56": 0.33, "C68": -0.46, "H74": -0.14, "sum over the atoms from the gas": -1.46}, "work_function_eV": 4.02, "dipole_e_Å": 0.66, "other_bonds_since_the_reactants": "W55–C69, W55–C70, W59–C66, W59–C70, W59–C71, W60–C66, W60–C67, W60–C68 and 1 more formed"}, {"state": "the path's end", "is": "a minimum", "energy_eV": -3.26, "lengths_Å": {"C68–H74": 2.66, "H74–W56": 2.02, "C68–W55": 2.49}, "bonded_neighbours_Å": {"W55": "C69 2.19, C68 2.49, C70 2.62, 10 W at 2.74 to 3.17", "W56": "H74 2.02, C68 2.13, 10 W at 2.68 to 3.26", "C68": "C69 1.47, C67 1.49, W56 2.13, W60 2.46, W55 2.49", "H74": "W53 1.90, W56 2.02, W57 2.05"}, "bader_charges_e": {"W55": 0.34, "W56": 0.5, "C68": -0.53, "H74": -0.48, "sum over the atoms from the gas": -1.91}, "work_function_eV": 4.09, "dipole_e_Å": 0.61, "other_bonds_since_the_reactants": "W53–H74, W55–C69, W55–C70, W56–C68, W57–H74, W59–C66, W59–C70, W59–C71 and 4 more formed"}]}], "rates": {"about": "Rates are by transition-state theory, from each named method's energies on r²SCAN+rVV10's structures, with a value for each temperature. The spread is the range of the methods' logarithms. rev-vdW-DF2 and optB88-vdW are close kin, so their agreement shows little. Gases are ideal, with their translation, rigid rotation, symmetry number and spin. Calculated vibrations are r²SCAN+rVV10's harmonic ones, of the whole molecule and of the surface's light atoms that it engages. A small imaginary one counts as real, and any under 50 cm⁻¹ is raised to that. Estimated vibrations come from a rule of ours, which turns a gas's rigid motions into soft vibrations and is fitted to calculated ones, so their prefactors are only typical ones. On 919 calculated states, most of them outside that fit, it misses the free energy's thermal part by 12% on average (about 13-fold in a rate at 280 °C), and by far more with bulky ligands, so it's shifted to match a like calculated state where there is one. Every site is taken to cover 0.2 nm², to match the calculated one, to ignore its neighbours and to trap each molecule that strikes it while it's empty. Desorption follows from that by detailed balance. “At once” marks a constant over kT/h, about 10¹³ s⁻¹, where this theory fails and no spread is given. A reaction's rate is how fast an unreacted site is converted for good, if that were its only reaction. A product can fall back until its by-product leaves, or until a further step uses it up, which is assumed to take a second. Only the time that a site spends unreacted is counted, so a rate can exceed that step's. An H atom that splits off an arriving molecule on a metal is assumed not to return. The rate includes the wait for a molecule, so it can't exceed the collisions, and methods that all reach that limit may still differ on the barrier. Tunnelling, other conformers and a weakly bound molecule's free gliding are left out, so the spread isn't the whole error. These are single steps on an ideal face, and not rates of growth.", "celsius": [150, 250, 350, 450], "gas_pressure_Pa": 10, "log10_collisions_with_a_site_per_second": [4.4, 4.4, 4.3, 4.3], "the_whole_molecule": {"vibrations": "calculated", "entropy_of_adsorption_J_per_mol_K_at_250_C_and_1_bar": -207, "desorption": {"log10_prefactor_per_second_at_250_C": 19.0, "arrhenius_activation_energy_eV_at_250_C": {"r²SCAN+rVV10": 3.19, "rev-vdW-DF2": 2.71, "optB88-vdW": 2.43}, "log10_rate_constant_per_second": {"r²SCAN+rVV10": [-19.0, -11.7, -6.8, -3.3], "rev-vdW-DF2": [-13.3, -7.1, -3.0, 0.0], "optB88-vdW": [-10.0, -4.4, -0.7, 2.0], "spread": [9.0, 7.3, 6.1, 5.3]}}, "log10_share_of_sites_taken_if_it_did_not_react": {"r²SCAN+rVV10": [0.0, 0.0, 0.0, 0.0], "rev-vdW-DF2": [0.0, 0.0, 0.0, 0.0], "optB88-vdW": [0.0, 0.0, 0.0, 0.0], "spread": [0.0, 0.0, 0.0, 0.0]}}, "reactions": [{"equation": "phenol → OPh* + H*, by O–H scission", "vibrations": "calculated", "over_its_transition_state_from_the_bound_molecule": {"log10_prefactor_per_second_at_250_C": 13.0, "arrhenius_activation_energy_eV_at_250_C": {"r²SCAN+rVV10": 0.2, "rev-vdW-DF2": 0.18, "optB88-vdW": 0.2}, "log10_rate_constant_per_second": {"r²SCAN+rVV10": [10.6, 11.1, 11.4, 11.6], "rev-vdW-DF2": [10.9, 11.3, 11.6, 11.8], "optB88-vdW": [10.7, 11.1, 11.4, 11.7], "spread": [0.3, 0.2, 0.2, 0.2]}}, "log10_reverse_rate_constant_per_second": {"r²SCAN+rVV10": [-4.0, -0.7, 1.5, 3.2], "rev-vdW-DF2": [-2.9, 0.2, 2.3, 3.8], "optB88-vdW": [-3.8, -0.5, 1.7, 3.3], "spread": [1.1, 0.9, 0.8, 0.6]}, "log10_chance_that_a_colliding_molecule_reacts_before_it_leaves": {"r²SCAN+rVV10": [0.0, 0.0, 0.0, 0.0], "rev-vdW-DF2": [0.0, 0.0, 0.0, 0.0], "optB88-vdW": [0.0, 0.0, 0.0, 0.0], "spread": [0.0, 0.0, 0.0, 0.0]}, "log10_rate_per_site_per_second_if_it_were_the_only_reaction": {"r²SCAN+rVV10": [4.4, 4.4, 4.3, 4.3], "rev-vdW-DF2": [4.4, 4.4, 4.3, 4.3], "optB88-vdW": [4.4, 4.4, 4.3, 4.3], "spread": [0.0, 0.0, 0.0, 0.0]}}, {"equation": "phenol → C₆H₅O* + H*, by C–H scission", "note": "By r²SCAN+rVV10 at 150 °C its H could return within a second, so its rate holds only if that H is carried off.", "vibrations": "calculated and estimated", "over_its_transition_state_from_the_bound_molecule": {"log10_prefactor_per_second_at_250_C": 13.0, "log10_rate_constant_per_second": {"r²SCAN+rVV10": [3.4, 5.2, 6.5, 7.4], "rev-vdW-DF2": [4.2, 5.9, 7.0, 7.9], "optB88-vdW": [3.7, 5.5, 6.7, 7.6], "spread": [0.8, 0.7, 0.5, 0.5]}}, "log10_rate_per_site_per_second_if_it_were_the_only_reaction": {"r²SCAN+rVV10": [3.4, 4.3, 4.3, 4.3], "rev-vdW-DF2": [4.0, 4.4, 4.3, 4.3], "optB88-vdW": [3.6, 4.3, 4.3, 4.3], "spread": [0.6, 0.1, 0.0, 0.0]}}]}, "run_times": ["placing of the adsorbate's starts, by geometry alone: 3 s on 4 vCPUs (AMD EPYC).", "relaxations with a learned potential, and not DFT, 2 runs (77 atoms): 3 to 20 s each on one shared H100.", "anneals by molecular dynamics, and relaxations with a learned potential, and not DFT, 3 runs (77 atoms): 44 to 58 s each on one shared H100.", "search for poses with the learned potential PET-MAD-S 1.6.0 and D3 (77 atoms): 968 s on 16 vCPUs (AMD EPYC).", "r²SCAN+rVV10 relaxation, with the learned potential PET-MAD choosing the steps, 9 runs (64 to 77 atoms): 108 to 545 s each on 16 vCPUs (AMD EPYC, Intel Xeon).", "r²SCAN+rVV10 single point, with a search for lower electronic states, 10 runs (64 to 77 atoms): 536 to 2,189 s each on 16 vCPUs (AMD EPYC, Intel Xeon).", "r²SCAN+rVV10 relaxation of a molecule in the DFT code, with the learned potential PET-MAD choosing the steps (13 atoms): 22 s on 8 vCPUs (AMD EPYC).", "r²SCAN+rVV10 single point of a molecule in the DFT code, with a search for lower electronic states (13 atoms): 31 s on 8 vCPUs (AMD EPYC).", "search for the step's paths with the learned potential PET-MAD and D3(BJ), 2 runs (77 atoms): 1,051 to 2,514 s each on 16 vCPUs (AMD EPYC).", "r²SCAN+rVV10 search for saddles and their ends in the DFT code, with the learned potential PET-MAD choosing the steps, 2 runs (77 atoms): 2,416 to 3,619 s each on 32 vCPUs (Intel Xeon).", "rev-vdW-DF2 single point of a molecule in the DFT code, with a search for lower electronic states (13 atoms): 19 s on 8 vCPUs (AMD EPYC).", "optB88-vdW single point of a molecule in the DFT code, with a search for lower electronic states (13 atoms): 19 s on 8 vCPUs (AMD EPYC).", "RPBE single point of a molecule in the DFT code, with a search for lower electronic states (13 atoms): 12 s on 8 vCPUs (AMD EPYC).", "rev-vdW-DF2 single point, with a search for lower electronic states, 2 runs (64 to 77 atoms): 257 to 1,364 s each on 16 vCPUs (AMD EPYC, Intel Xeon).", "optB88-vdW single point, with a search for lower electronic states, 2 runs (64 to 77 atoms): 395 to 913 s each on 16 vCPUs (AMD EPYC, Intel Xeon).", "RPBE single point, with a search for lower electronic states, 2 runs (64 to 77 atoms): 257 to 385 s each on 16 vCPUs (AMD EPYC).", "rev-vdW-DF2 single points on 3 structures in the DFT code, with a search for lower electronic states, 2 runs (77 atoms): 1,560 to 3,809 s each on 16 vCPUs (Intel Xeon).", "optB88-vdW single points on 3 structures in the DFT code, with a search for lower electronic states, 2 runs (77 atoms): 1,323 to 3,033 s each on 16 vCPUs (AMD EPYC, Intel Xeon).", "RPBE single points on 3 structures in the DFT code, with a search for lower electronic states, 2 runs (77 atoms): 1,137 to 1,535 s each on 16 vCPUs (AMD EPYC, Intel Xeon).", "r²SCAN+rVV10 force constants by finite differences in the DFT code, 3 runs (77 atoms): 3,350 to 8,200 s each on 16 vCPUs (AMD EPYC, Intel Xeon).", "r²SCAN+rVV10 force constants by finite differences in the DFT code (13 atoms): 401 s on 8 vCPUs (AMD EPYC)."]}